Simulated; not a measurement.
{"formula": "IrI2Cl", "space_group": "C2/m", "property": "spin–orbit splittings at the band edges", "method": {"name": "r²SCAN with spin–orbit coupling", "program": "dft", "known_error": "In our tests on 11 semiconductors with no atom heavier than tellurium, r²SCAN's split-off energies were typically 5% under the measured ones (in Carrier and Wei, arXiv:cond-mat/0403409), while its gaps are usually too narrow, and its spin splittings have had only one test against measurement (Sakano et al., arXiv:1205.3005)."}, "notes": ["The bands, and so the gap, were made self-consistent with spin–orbit coupling, with no atom moved.", "The crystal has an inversion, which with time reversal keeps every level twofold, so no band's spins are split.", "Coordinates of k are in the reciprocal axes of the conventional cell.", "The remaining notes are on the crystal's structure and ground state.", "In our tests on compounds of Rh, Ir, Pd, Pt or Au with oxygen or a halogen, the gap in r²SCAN+rVV10 was typically 30 to 50% narrower than HSE06's, which may itself be too wide."], "values": {"r²SCAN_gap_without_the_coupling_eV": 1.39, "r²SCAN_gap_with_the_coupling_eV": 1.36, "valence_top_at": "zone-boundary point k = (0.5, 0.5, 0)", "conduction_bottom_at": "near k = (0.06, 1, 0.42)", "valence_spin_splitting_meV": 0, "valence_spin_splitting_coefficient_α_eV_Å": 0, "conduction_spin_splitting_meV": 0, "conduction_spin_splitting_coefficient_α_eV_Å": 0}, "structure": {"cell": {"a": 6.719, "b": 11.167, "c": 6.713, "beta": 108.14}, "sites": [["Ir", "4g", 0, 0.1611, 0], ["I", "8j", 0.2437, 0.3261, 0.2325], ["Cl", "4i", 0.1987, 0, 0.2074]], "relaxed_in": "r²SCAN+rVV10", "starting_structure": "a calculated one, made by putting other elements into a structure from the Materials Project or the Crystallography Open Database and relaxing it with the learned potential PET-OMat"}, "ground_state": {"method": "r²SCAN+rVV10", "program": "dft", "energy_above_hull_meV_per_atom": 18, "magnetic_order": "none"}, "notes_on_the_results": {"notes": ["Without the coupling, neither edge is a threefold level that lies clear of the other bands, so no split-off energy is given."]}, "run_times": {"this_property": ["r²SCAN single point, 2 runs (8 atoms): 11 s (36 k-points) and 14 s (180 k-points) on 4 vCPUs.", "r²SCAN single point with band energies, 3 runs (8 atoms, 36 k-points): from 8 s (bands at 10 k-points) to 33 s (bands at 89 k-points) on 4 vCPUs (Intel Xeon), summing to 57 s.", "r²SCAN+SOC single point with band energies (8 atoms, 36 k-points, with a search for the band edges over many further k-points): 21 s on 16 vCPUs (Intel Xeon).", "Together these used 11 vCPU-minutes."]}}